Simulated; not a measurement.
{"formula": "Ru2AgZn9", "space_group": "P4/mmm", "property": "Bader charges", "method": {"name": "r²SCAN, with Bader's analysis of the density", "program": "our DFT code", "known_error": "In our tests on over 100 crystals, our DFT code's and VASP's mean charges of an element differed by 0.01 e in the median, and by about 0.3 e at most, in perchlorates, where our DFT code's match a calculation with all the electrons."}, "notes": ["Sites are numbered by element in the order of the structure's list, and are given only where an element's atoms differ by 0.05 e or more.", "A Bader charge is not an oxidation state: in a salt it's usually smaller, and in an alloy it also counts how the atoms share the space.", "Our own script averages the atoms' charges, and gives any maximum of the density on a bond between two like atoms of a non-metal or metalloid to those atoms.", "Electrons between the atoms, as in an electride, count as an atom's unless the density has a maximum there."], "structure": {"cell": {"a": 3.785, "c": 11.627}, "sites": [["Ru", "2g", 0, 0, 0.3458], ["Ag", "1a", 0, 0, 0], ["Zn", "1c", 0.5, 0.5, 0], ["Zn", "2e", 0, 0.5, 0.5], ["Zn", "2h", 0.5, 0.5, 0.3344], ["Zn", "4i", 0, 0.5, 0.178]], "relaxed_in": "r²SCAN", "starting_structure": "a calculated one from the Alexandria database"}, "values": {"mean_charges_e": {"Ru": -0.54, "Ag": -0.33, "Zn": 0.16}, "charges_of_unlike_sites_e": {"Zn1": 0.07, "Zn2": 0.18, "Zn3": 0.2, "Zn4": 0.14}, "mean_basin_volumes_Å3": {"Ru": 17.3, "Ag": 17.6, "Zn": 12.7}}, "ground_state": {"method": "r²SCAN", "program": "our DFT code", "energy_above_hull_meV_per_atom": 41, "magnetic_order": "none"}, "run_times": {"this_property": ["Our DFT code, r²SCAN single point with Bader charges (12 atoms, 486 k-points): 34 s on 4 vCPUs (AMD EPYC)."]}}